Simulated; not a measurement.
{"formula": "Hf2Fe3Ga4", "space_group": "Fmmm", "property": "magnetic ground state among collinear orders", "method": {"name": "r²SCAN", "program": "dft", "known_error": "On metals of V to Ni other than oxides and halides in our tests, it told rightly whether a magnet has a net moment or is an antiferromagnet in 82 of 96, made strong magnets' net moments 14% too large on average, and gave moments to 13 of 22 that have no magnetic order. Its competing phases and elements may have used any of our builds. Put on one zero, their energies agreed within 0.13 meV per atom in nine of ten, but about one magnetic run in fifty ended in another state."}, "notes": ["The moments are spins alone, and a site's is that within a sphere whose radius is about 0.4 of its atom's shortest bond.", "A label such as Fe1 counts that element's sites, in the structure's order.", "The values with spin–orbit coupling rest on a further run, with no atom moved and the spins started along c. All the others leave it out.", "The polarisation is averaged over about 0.1 eV.", "Moments that are too large can reverse the polarisation's sign, as they do in iron.", "r²SCAN puts the magnetic metals Cr, Fe and Co too low in energy beside many of their compounds, so one that has been made can seem unstable, most of all where that element is among its competing phases.", "In our tests r²SCAN made most magnetic metals' net moments too large, a few by over half. A weak moment can be several times too large, and even a large one may not be real."], "caution": "Some of these results are doubtful; see the notes after them.", "structure": {"cell": {"a": 5.027, "b": 8.627, "c": 12.401}, "sites": [["Hf", "8i", 0, 0, 0.3761], ["Fe", "4a", 0, 0, 0], ["Fe", "8e", 0.25, 0.25, 0], ["Ga", "16m", 0, 0.1634, 0.1691]], "relaxed_in": "r²SCAN", "starting_structure": "a calculated one from the Alexandria database"}, "values": {"magnetic_order": "ferromagnetic", "kind_of_order_is_decided_in_this_method": true, "net_moment_μB_per_formula_unit": 5.16, "magnetisation_T": 0.45, "site_moments_μB": {"Hf": -0.35, "Fe1": 2.4, "Fe2": 2.2, "Ga": -0.04}, "spin_polarisation_at_fermi_level_percent": 26, "with_spin_orbit": {"sizes_of_spin_moments_μB": {"Hf": 0.34, "Fe": {"from": 2.2, "to": 2.39}}, "net_spin_moment_μB_per_formula_unit": 5.16}, "without_it_on_the_same_k_points": {"sizes_of_spin_moments_μB": {"Hf": 0.35, "Fe": {"from": 2.2, "to": 2.4}}, "net_spin_moment_μB_per_formula_unit": 5.15}, "list_of_orders": [{"order": "parallel spins", "energy_meV_per_magnetic_atom": 0}, {"order": "spins opposed in none of the Fe1–Fe2 pairs at 2.49 Å and half of the Fe2–Fe2 pairs at 6.20 Å", "energy_meV_per_magnetic_atom": 10.1}, {"order": "spins opposed in none of the Fe1–Fe2 pairs at 2.49 Å and all of the Fe2–Fe2 pairs at 6.20 Å", "energy_meV_per_magnetic_atom": 21}, {"order": "spins opposed in all of the Fe1–Fe2 pairs at 2.49 Å and all of the Fe2–Fe2 pairs at 6.20 Å", "energy_meV_per_magnetic_atom": 273}]}, "ground_state": {"method": "r²SCAN", "program": "dft", "energy_above_hull_meV_per_atom": 21}, "notes_on_the_results": {"notes": ["By their coarse meshes of k-points, the list's energies can be several meV off.", "The opposed moments on Hf are too small to count in the order's name, and over 0.5 μB they would make it ferrimagnetic.", "This is the lowest state found from 19 collinear starts. The list's distances and energies, per Fe, are from rougher runs with fewer k-points, on the structure relaxed from parallel spins. With the two compared states relaxed and with the full k-points, the best other state of short period (spins opposed in none of the Fe1–Fe2 pairs at 2.49 Å and all of Fe2–Fe2 at 6.20 Å) lies 20 meV per Fe higher. An order that turns over less often, as with two layers up and two down, or unevenly, as with one spin in four, lies closer to parallel spins, at +10.8 meV per Fe with the full k-points, but isn't counted as the best other state. The list leaves out further states, from +155 up."]}}